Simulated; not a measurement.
{"guest": "Hf", "face": "Rh(211)", "about": "Hf in place of Rh, from the face inwards. That bears on whether it gathers at the face of a growing film of Rh, or is buried in it. The face was cut from the crystal with a = 3.81 Å. It has (111) terraces three atoms wide, between (100) steps. In r²SCAN+rVV10 a thinner clean slab has a lower magnetic state, which isn't used.", "method": "Plane-wave PAW DFT in VASP 6.6.1, with its usual datasets at 450 eV. rev-vdW-DF2 made the structures, from the proposals of the learned potential PET-MAD. RPBE, BEEF-vdW and r²SCAN+rVV10 are single points on those, with all lengths scaled to each one's own lattice. The face is an ideal one, in a small cell with no other defect, and energies are electronic unless they say otherwise. The slab is Rh56, 10.0 Å thick with its lowest 16 atoms held, in a cell of 0.71 nm² by 23.6 Å. Its k-mesh is 3×3 for structures and 4×4 shifted for energies, which are extrapolated from a Gaussian smearing of 0.2 eV, and have a dipole correction. The slab's runs have no spin, and each state was tested for a magnet from one start in rev-vdW-DF2. Against rev-vdW-DF2's, lengths are +1.2% in RPBE, +1.2% in BEEF-vdW, -0.3% in r²SCAN+rVV10. The guest is counted from solid Hf, and the atom that it replaces from solid Rh.", "search": "One Rh atom was replaced in each of 4 of its planes. At each site, PET-MAD relaxed 32 starts up to 1.5 Å off the site, and DFT the lowest one or two that stayed within 2.4 Å of it and left the other atoms on theirs. Any structure in which whole planes of the film had slid was set aside, even if lower, since these values are for the unfaulted film. The guest may be lower between the atoms, on top of the face, or where a neighbour has filled the site, none of which is sought here, and nor is any barrier.", "known_errors": ["Our check against measurements, mostly quoted ones, had only lone atoms in pure metals, with no halogen and only two on a lattice site. It added the interstitials' zero-point energies. For the deepest H's energy against the enthalpy of solution in the bulk, in 14 cases (H), rev-vdW-DF2 was off by a mean 0.11 eV (24% of their mean size), and by 21% in the changes between them, which met our mark. The first figure is 42% in RPBE, 52% in BEEF-vdW and 23% in r²SCAN+rVV10. For the face's state against the deepest, beside the enthalpy of segregation, in 15 cases (C, S, Si and H), rev-vdW-DF2 was off by a mean 0.29 eV (23% of their mean size), and by 56% in the changes between them, which missed our mark. The first figure is 25% in RPBE, 25% in BEEF-vdW and 30% in r²SCAN+rVV10. Those on a lattice site were off by 0.70 eV (50%) and 0.75 eV (79%), against measurements that we had marked beforehand as weak.", "In random samples, the differences between a case's states and tops moved by a mean 0.01 eV (1% of their mean size) and at most 0.10 eV, in 174 cases, with two more k-points each way in rev-vdW-DF2. Lone atoms' formation energies then moved by a mean 0.01 eV (1% of their mean size) and at most 0.14 eV, in 171 cases. The Bader charges' grid wasn't tested.", "Our DFT code, a second code with its own datasets, differed on the energies between states and tops by a mean 0.02 eV (1% of their mean size) and at most 0.14 eV, in 122 cases, and in r²SCAN+rVV10 by a mean 0.02 eV (1% of their mean size) and at most 0.15 eV, in 122 cases. It didn't repeat the formation energies.", "On lattice sites, a larger slab moved those differences in rev-vdW-DF2 by a mean 0.11 eV (13% of their mean size) and at most 0.53 eV, in 18 cases, and the formation energies by a mean 0.09 eV (5% of their mean size) and at most 0.59 eV, in 20 cases.", "Between the atoms, a larger slab moved those differences in rev-vdW-DF2 by a mean 0.08 eV (4% of their mean size) and at most 0.37 eV, in 9 cases, and the formation energies by a mean 0.05 eV (4% of their mean size) and at most 0.20 eV, in 9 cases.", "With three times the starts, on the same potential, 1 of 119 states and 1 of 15 tops were new or over 0.05 eV lower."], "sites": [{"site_under_the_outermost_atoms_Å": 0.0, "the_guest_lies": "in the site", "formation_energy_eV": {"rev-vdW-DF2": -2.57, "RPBE": -2.3, "BEEF-vdW": -2.3, "r²SCAN+rVV10": -2.67, "range": "0.37 eV, 15% of their mean size", "signs": "agree"}, "energy_over_that_at_4.5_Å_eV": {"rev-vdW-DF2": -0.31, "RPBE": -0.1, "BEEF-vdW": 0.0, "r²SCAN+rVV10": -0.29, "range": "0.31 eV, 177% of their mean size", "signs": "too near zero to tell"}, "in_rev-vdW-DF2": {"move_off_the_site_Å": 0.16, "height_over_the_clean_face's_outermost_atoms_Å": 0.1, "nearest_neighbours_Å": {"Rh": [2.6, 2.66, 2.66, 2.74, 2.74, 2.78, 2.78]}, "bader_charge_e": 1.42, "largest_move_of_a_film_atom_Å": 0.06, "it_and_its_neighbours_Å": "Hf 0.00 0.00 0.10; Rh 1.66 -1.35 -1.37; Rh -0.90 -0.99 -2.20; Rh 0.79 1.08 -2.20; Rh 1.62 2.21 0.03; Rh -1.84 -2.03 0.03; Rh -2.62 0.42 -0.70; Rh -0.94 2.49 -0.70"}}, {"site_under_the_outermost_atoms_Å": 0.7, "the_guest_lies": "in the site", "formation_energy_eV": {"rev-vdW-DF2": -2.86, "RPBE": -2.67, "BEEF-vdW": -2.7, "r²SCAN+rVV10": -3.03, "range": "0.36 eV, 13% of their mean size", "signs": "agree"}, "energy_over_that_at_4.5_Å_eV": {"rev-vdW-DF2": -0.61, "RPBE": -0.47, "BEEF-vdW": -0.39, "r²SCAN+rVV10": -0.65, "range": "0.26 eV, 49% of their mean size", "signs": "agree"}, "in_rev-vdW-DF2": {"move_off_the_site_Å": 0.18, "height_over_the_clean_face's_outermost_atoms_Å": -0.53, "nearest_neighbours_Å": {"Rh": [2.65, 2.65, 2.74, 2.74, 2.74, 2.74, 2.77, 2.77, 2.78]}, "bader_charge_e": 1.53, "largest_move_of_a_film_atom_Å": 0.06, "it_and_its_neighbours_Å": "Hf 0.00 0.00 -0.53; Rh 2.56 -0.32 0.05; Rh 0.83 -2.45 0.05; Rh -1.71 -2.13 -0.70; Rh 1.74 2.11 -0.70; Rh -0.86 2.45 -1.41; Rh -2.57 0.36 -1.41; Rh -0.85 -1.03 -2.96; Rh 0.83 1.04 -2.96; Rh 1.71 -1.40 -2.21"}}, {"site_under_the_outermost_atoms_Å": 2.2, "the_guest_lies": "in the site", "formation_energy_eV": {"rev-vdW-DF2": -2.81, "RPBE": -2.75, "BEEF-vdW": -2.83, "r²SCAN+rVV10": -2.99, "range": "0.24 eV, 8% of their mean size", "signs": "agree"}, "energy_over_that_at_4.5_Å_eV": {"rev-vdW-DF2": -0.55, "RPBE": -0.55, "BEEF-vdW": -0.53, "r²SCAN+rVV10": -0.61, "range": "0.08 eV, 14% of their mean size", "signs": "agree"}, "in_rev-vdW-DF2": {"move_off_the_site_Å": 0.1, "height_over_the_clean_face's_outermost_atoms_Å": -2.14, "nearest_neighbours_Å": {"Rh": [2.61, 2.61, 2.67, 2.71, 2.71, 2.73, 2.73, 2.74, 2.76, 2.76, 2.77, 2.77]}, "bader_charge_e": 1.59, "largest_move_of_a_film_atom_Å": 0.09, "it_and_its_neighbours_Å": "Hf 0.00 0.00 -2.14; Rh 0.86 1.07 0.08; Rh -0.88 -1.06 0.08; Rh -1.71 1.40 -0.64; Rh -1.69 -2.11 -2.21; Rh 1.73 2.07 -2.21; Rh -2.57 0.35 -2.99; Rh -0.86 2.45 -2.99; Rh 1.72 -1.40 -3.74; Rh 2.62 -0.37 -1.36; Rh 0.89 -2.50 -1.36; Rh -0.85 -1.06 -4.56; Rh 0.87 1.04 -4.56"}}, {"site_under_the_outermost_atoms_Å": 4.5, "the_guest_lies": "in the site", "formation_energy_eV": {"rev-vdW-DF2": -2.25, "RPBE": -2.2, "BEEF-vdW": -2.3, "r²SCAN+rVV10": -2.38, "range": "0.18 eV, 8% of their mean size", "signs": "agree"}, "in_rev-vdW-DF2": {"move_off_the_site_Å": 0.03, "height_over_the_clean_face's_outermost_atoms_Å": -4.52, "nearest_neighbours_Å": {"Rh": [2.71, 2.71, 2.71, 2.71, 2.71, 2.71, 2.71, 2.72, 2.72, 2.72, 2.73, 2.73]}, "bader_charge_e": 1.56, "largest_move_of_a_film_atom_Å": 0.08, "it_and_its_neighbours_Å": "Hf 0.00 0.00 -4.52; Rh -0.85 2.45 -5.30; Rh -2.57 0.34 -5.30; Rh -0.83 -1.06 -6.87; Rh 0.87 1.03 -6.87; Rh 0.87 1.02 -2.16; Rh -0.83 -1.06 -2.16; Rh 1.72 -1.41 -6.07; Rh -1.72 1.40 -2.95; Rh 2.58 -0.35 -3.72; Rh 0.86 -2.46 -3.72; Rh 1.73 2.10 -4.53; Rh -1.72 -2.12 -4.53"}}], "run_times": ["rev-vdW-DF2 single points on a crystal at several volumes in VASP, 2 runs (1 to 2 atoms): 280 to 361 s each on 16 vCPUs (AMD EPYC, Intel Xeon).", "RPBE single points on a crystal at several volumes in VASP, 2 runs (1 to 2 atoms): 28 to 37 s each on 16 vCPUs (AMD EPYC, Intel Xeon).", "BEEF-vdW single points on a crystal at several volumes in VASP, 2 runs (1 to 2 atoms): 242 to 448 s each on 16 vCPUs (AMD EPYC, Intel Xeon).", "r²SCAN+rVV10 single points on a crystal at several volumes in VASP, 2 runs (1 to 2 atoms): 82 to 334 s each on 16 vCPUs (AMD EPYC, Intel Xeon).", "a search with the learned potential PET-MAD, 5 runs (56 atoms): 34 to 77 s each on 16 vCPUs (AMD EPYC, Intel Xeon).", "rev-vdW-DF2 relaxation of a slab in VASP, with the learned potential PET-MAD choosing the steps, 6 runs (56 atoms): 1,206 to 1,644 s each on 16 vCPUs (AMD EPYC, Intel Xeon).", "rev-vdW-DF2 single point on a slab in VASP, with Bader's charges by critic2, 5 runs (56 atoms): 820 to 1,777 s each on 16 vCPUs (AMD EPYC, Intel Xeon).", "RPBE, BEEF-vdW and r²SCAN+rVV10 single points on a slab in VASP, 5 runs (56 atoms): 3,254 to 7,910 s each on 16 vCPUs (AMD EPYC, Intel Xeon).", "rev-vdW-DF2 test for spin in VASP, 5 runs (56 atoms): 3,040 to 9,321 s each on 16 vCPUs (AMD EPYC, Intel Xeon)."]}